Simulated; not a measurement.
{"material": "amorphous SiO₂/largely crystalline HfO₂ with an oxide layer of 50% Al and 50% Ho, at 10.9×10¹⁴ cations/cm²", "family": "thinner and thicker dipole layers between amorphous silica and largely crystalline hafnia", "design": {"dopant": "Al", "codopant": "Ho", "share": 50, "cations": 12}, "added_cations_1e14_per_cm2": {"Al": 5.44, "Ho": 5.44}, "method": "Learned potentials made this structure. NEP89 quenched the two films, and PET-MAD relaxed them, and then, with every mass set to 25 u, melted the middle of the stack at 5000 K, held it at 3200 K for 4.5 ps, cooled it to 1400 K in 9 ps and then to 100 K, and relaxed it. r²SCAN in our DFT code at 500 eV (PAW, Γ point, dipole correction) then relaxed it for up to 12 steps, towards 0.12 eV/Å. Atoms tagged 0 stayed where the potentials put them, and those tagged 2 moved as one body. The undoped stacks' and crystalline oxides' values were calculated beforehand in our DFT code, with the same PAW files. A threshold shift is the vacuum step of a blank, which is the same stack with a layer of HfO₂, less this stack's. The learned potential is poor for open 4f shells, so it melted Y in place of Ho, and only the DFT relaxation tells the two apart. There Ho is trivalent, with its 4f electrons held in the core, so their levels are left out of the gap. The blank's layer has as many cations as this one. What HSE06 adds to the blank is taken from a blank with eight. No cell was tested for whether bonds still join the silica to the hafnia.", "check_against_measurements": "At this dose the method failed its check. With La, Al and Y, mean shifts from the blank were 0.37 V off, where predicting no shift gives 0.29, though the three came out in the measured order. From the stack with no layer, which wasn't the check's zero, they were 0.20 V off. The measured values were interpolated or scaled from other doses, and the other elements and quantities are unchecked at this one. Measured with Al alone, in other stacks: +40 mV for each 10¹⁴/cm² (Suarez-Segovia et al., IEEE Electron Device Letters), and +0.12 V for 0.56 nm of its oxide (Zheng et al., IEEE Transactions on Electron Devices, 2022). No measured shift was compared for Ho.", "limits": "There is no silicon channel, gate metal or fixed charge, and the layer was put at the interface by hand. The potentials have no explicit long-range electrostatics. PET-MAD's energies favour large dipoles more than r²SCAN's do, so it probably exaggerates differences between layers. The slab's free faces can set its gap. The melt's height is fixed by an assumed volume for each oxide, which the added thickness mostly repeats.", "note": "This is one small glass. Its step scatters from glass to glass by 0.6 to 1.2 V, depending on the layer, so only the mean of many is a prediction. A state's shares are as our DFT code divides it among the atoms, and another division would give other shares.", "caution": "Some of these results are doubtful; see the notes after them.", "zero_of_the_shifts": "The blank only adds HfO₂ to HfO₂, which should shift nothing, yet its vacuum step lies 0.41 ± 0.05 V from that of the stack with no layer, for an unknown cause. So the zero of these shifts is unsure by about that much, and those from the blank were mostly more negative than the measured ones. This layer's mean shift is negative from the blank and positive from the stack with no layer, so the calculation doesn't show which way it moves a threshold.", "threshold_shift_of_all_cells_V": {"mean": -0.282, "standard_error": 0.087, "cells": 128, "mean_from_the_stack_with_no_layer": 0.128}, "r2SCAN": {"vacuum_step_hafnia_less_silica_eV": -2.143, "slab_gap_eV": 3.378, "highest_filled_state_shares": {"O": 0.94, "Si": 0.0, "Hf": 0.01, "Al": 0.02, "Ho": 0.04}, "lowest_empty_state_shares": {"O": 0.41, "Si": 0.0, "Hf": 0.59, "Al": 0.0, "Ho": 0.0}, "threshold_shift_V": 0.745, "largest_force_left_eV_per_angstrom": 0.562, "dopants": {"Al": {"effective_coordination_number": 4.14, "oxygen_bond_angstrom": 1.779, "share_of_its_oxygens_on_Si": 0.5, "share_of_its_oxygens_on_Hf": 0.29}, "Ho": {"effective_coordination_number": 5.33, "oxygen_bond_angstrom": 2.262, "share_of_its_oxygens_on_Si": 0.44, "share_of_its_oxygens_on_Hf": 0.32}}, "Si_O_Si_bridges": 40, "oxygens_on_one_Si": 16, "O_O_bonds": 0}, "structure_from_the_learned_potentials": {"cell_angstrom": [10.5, 10.5, 30.0], "elements": "O Si O O O Si Si Si Si O O Si O O Si O O Si O O O Si O O O O O Si Si Si O O O O O Si O Si O Si O O O Si Si O O O Si Si O O Si O Si O O O O O O Si O O Si O O O O O O Si Hf O O Hf O Hf O Hf O O Hf O Hf O O O O O Hf Hf Hf O O Hf O O O Hf O Hf O Hf O O O O Hf Hf Hf Hf O Hf O O O Hf O O O O O Hf O Hf O O O O Hf O O O O Hf O O O O O Hf O O O Al O O O O Ho Ho Ho Al O Al Al Al O Ho Al O O O O Ho O Ho O O O O O O", "tags": "000101101000011110101101111000110100010111000001100111101000011001010111222211211122221111112221221122221111221112222112212122111112211121222211111111111111111111111111111111", "positions_angstrom": [[9.705, 2.914, 5.302], [5.353, 4.503, 6.712], [2.316, 9.972, 5.826], [6.575, 4.014, 10.763], [0.91, 6.389, 7.642], [9.227, 6.489, 11.773], [3.704, 10.022, 11.086], [0.956, 6.766, 6.043], [10.226, 9.512, 11.864], [6.154, 0.969, 7.908], [7.594, 1.298, 5.74], [10.492, 2.656, 8.452], [0.578, 3.699, 7.356], [10.195, 7.804, 11.94], [4.473, 2.192, 11.429], [10.416, 10.162, 10.37], [2.401, 10.095, 10.136], [9.18, 1.547, 6.078], [4.976, 9.925, 10.07], [6.654, 5.392, 6.333], [1.739, 7.258, 10.088], [9.128, 8.829, 16.167], [1.204, 1.643, 8.83], [6.181, 0.023, 17.674], [3.741, 8.758, 12.1], [3.706, 0.874, 12.0], [8.664, 6.544, 10.297], [7.882, 5.614, 7.339], [3.874, 9.891, 6.363], [2.011, 6.292, 8.828], [1.033, 9.687, 12.794], [6.158, 6.418, 9.81], [5.508, 2.968, 6.196], [2.122, 5.363, 12.45], [10.183, 0.298, 5.729], [0.75, 9.684, 6.292], [4.953, 0.424, 5.66], [7.493, 7.346, 9.551], [9.308, 1.839, 7.677], [2.221, 4.257, 11.219], [7.222, 0.821, 10.784], [3.664, 3.591, 11.503], [0.666, 5.363, 5.22], [6.073, 1.426, 6.342], [3.725, 6.947, 6.525], [9.153, 5.271, 6.494], [5.13, 4.514, 8.334], [2.136, 4.828, 9.679], [10.017, 3.582, 11.31], [10.303, 4.247, 6.035], [4.221, 5.457, 6.068], [9.824, 3.366, 9.719], [1.092, 0.032, 9.291], [7.132, 2.169, 16.354], [6.322, 4.824, 9.408], [3.804, 10.355, 7.927], [8.789, 2.89, 12.06], [2.442, 7.147, 5.589], [4.506, 8.368, 6.288], [0.769, 9.697, 7.925], [0.193, 8.203, 5.826], [7.335, 9.86, 11.447], [7.452, 8.819, 10.155], [7.91, 7.113, 7.989], [4.909, 0.551, 8.877], [8.382, 7.516, 15.601], [7.689, 4.542, 8.56], [4.61, 1.893, 9.794], [3.37, 6.848, 8.122], [0.14, 8.798, 15.532], [6.284, 9.344, 12.532], [7.545, 0.803, 17.07], [0.923, 6.534, 24.342], [0.915, 2.531, 22.774], [0.923, 5.057, 22.958], [4.421, 1.28, 24.354], [1.081, 3.468, 18.949], [2.512, 10.072, 19.172], [2.673, 5.383, 24.774], [0.9, 2.223, 20.562], [9.528, 8.594, 17.726], [5.127, 6.772, 13.71], [6.17, 3.943, 23.248], [6.173, 0.131, 24.78], [0.919, 1.276, 24.353], [7.919, 10.31, 22.959], [6.123, 1.197, 20.264], [8.246, 10.211, 16.057], [0.799, 6.115, 19.173], [9.766, 3.625, 20.985], [6.337, 4.876, 19.118], [4.457, 2.545, 20.691], [7.921, 6.532, 24.344], [4.418, 7.78, 22.766], [0.921, 10.312, 22.952], [9.586, 4.98, 19.285], [2.67, 2.573, 24.728], [7.916, 2.533, 22.768], [4.94, 7.466, 16.919], [9.7, 9.98, 19.263], [6.174, 7.823, 24.722], [7.92, 1.281, 24.352], [4.422, 10.308, 22.965], [2.671, 3.941, 23.252], [5.178, 4.083, 14.797], [1.025, 8.743, 19.153], [2.605, 3.623, 21.133], [1.072, 3.137, 11.565], [6.171, 9.194, 23.25], [9.67, 9.197, 23.238], [4.734, 9.301, 16.726], [2.541, 4.937, 19.272], [0.854, 0.776, 19.05], [4.422, 6.527, 24.349], [2.665, 7.826, 24.719], [9.663, 2.577, 24.73], [7.917, 7.782, 22.759], [0.866, 7.472, 20.691], [7.661, 4.667, 14.823], [9.672, 5.388, 24.772], [4.42, 5.056, 22.959], [4.531, 9.266, 19.191], [9.671, 7.828, 24.709], [4.396, 7.814, 20.71], [4.418, 2.529, 22.769], [2.67, 9.194, 23.244], [6.003, 4.758, 17.221], [9.585, 6.405, 20.914], [2.86, 6.467, 20.576], [6.081, 8.992, 21.19], [7.858, 7.543, 20.613], [9.672, 0.133, 24.77], [6.171, 5.381, 24.772], [9.732, 8.891, 21.051], [9.994, 4.948, 17.294], [7.956, 2.253, 20.58], [2.666, 0.131, 24.773], [7.957, 6.182, 19.052], [7.92, 5.06, 22.956], [0.923, 7.782, 22.755], [6.168, 2.574, 24.723], [9.669, 3.945, 23.253], [6.247, 3.666, 21.1], [5.894, 6.51, 20.366], [5.772, 2.432, 12.377], [6.56, 3.763, 15.871], [2.868, 9.894, 17.164], [2.686, 5.725, 17.493], [8.126, 6.387, 12.94], [2.272, 6.907, 14.692], [0.766, 3.178, 16.57], [6.151, 4.938, 13.1], [0.72, 6.742, 16.726], [8.67, 6.074, 14.66], [10.384, 5.757, 14.662], [5.041, 8.508, 13.397], [7.249, 2.419, 11.394], [1.518, 5.372, 14.17], [7.734, 9.185, 19.462], [1.947, 7.554, 12.163], [6.172, 10.04, 19.554], [7.938, 3.602, 19.112], [8.489, 1.002, 18.399], [2.101, 4.232, 15.316], [8.748, 9.897, 12.312], [4.126, 5.8, 15.742], [0.949, 1.341, 15.639], [1.756, 10.106, 14.966], [2.998, 1.22, 20.286], [4.388, 3.953, 19.249], [10.113, 5.146, 11.757], [4.36, 9.424, 14.784], [2.652, 9.0, 21.101], [9.584, 1.096, 20.784]]}, "structure_after_r2SCAN": {"cell_angstrom": [10.5, 10.5, 30.0], "elements": "O Si O O O Si Si Si Si O O Si O O Si O O Si O O O Si O O O O O Si Si Si O O O O O Si O Si O Si O O O Si Si O O O Si Si O O Si O Si O O O O O O Si O O Si O O O O O O Si Hf O O Hf O Hf O Hf O O Hf O Hf O O O O O Hf Hf Hf O O Hf O O O Hf O Hf O Hf O O O O Hf Hf Hf Hf O Hf O O O Hf O O O O O Hf O Hf O O O O Hf O O O O Hf O O O O O Hf O O O Al O O O O Ho Ho Ho Al O Al Al Al O Ho Al O O O O Ho O Ho O O O O O O", "tags": "000101101000011110101101111000110100010111000001100111101000011001010111222211211122221111112221221122221111221112222112212122111112211121222211111111111111111111111111111111", "positions_angstrom": [[9.705, 2.914, 5.302], [5.353, 4.503, 6.712], [2.316, 9.972, 5.826], [6.575, 3.905, 10.724], [0.91, 6.389, 7.642], [9.151, 6.414, 11.759], [3.651, 10.04, 11.032], [0.956, 6.766, 6.043], [10.127, 9.451, 11.793], [6.154, 0.969, 7.908], [7.594, 1.298, 5.74], [10.492, 2.656, 8.452], [0.578, 3.699, 7.356], [10.106, 7.741, 11.964], [4.471, 2.169, 11.395], [10.337, 10.121, 10.315], [2.346, 10.084, 10.106], [9.18, 1.547, 6.078], [4.962, 9.93, 10.064], [6.654, 5.392, 6.333], [1.696, 7.213, 10.099], [8.427, 8.796, 15.793], [1.204, 1.643, 8.83], [5.447, -0.124, 17.286], [3.687, 8.756, 11.982], [3.64, 0.893, 11.942], [8.763, 6.431, 10.228], [7.882, 5.614, 7.339], [3.874, 9.891, 6.363], [2.011, 6.292, 8.828], [0.911, 9.717, 12.724], [6.209, 6.343, 9.884], [5.508, 2.968, 6.196], [2.116, 5.416, 12.216], [10.183, 0.298, 5.729], [0.75, 9.684, 6.292], [4.953, 0.424, 5.66], [7.545, 7.263, 9.565], [9.308, 1.839, 7.677], [2.283, 4.262, 11.092], [7.181, 0.761, 10.776], [3.753, 3.642, 11.44], [0.666, 5.363, 5.22], [6.073, 1.426, 6.342], [3.725, 6.947, 6.525], [9.153, 5.271, 6.494], [5.13, 4.514, 8.334], [2.191, 4.78, 9.55], [10.062, 3.525, 11.294], [10.303, 4.247, 6.035], [4.221, 5.457, 6.068], [9.85, 3.441, 9.699], [1.045, 0.03, 9.278], [6.292, 2.042, 15.944], [6.33, 4.766, 9.402], [3.804, 10.355, 7.927], [8.869, 2.753, 12.009], [2.442, 7.147, 5.589], [4.506, 8.368, 6.288], [0.769, 9.697, 7.925], [0.193, 8.203, 5.826], [7.287, 9.794, 11.426], [7.498, 8.73, 10.173], [7.91, 7.113, 7.989], [4.909, 0.551, 8.877], [7.843, 7.404, 15.24], [7.689, 4.542, 8.56], [4.588, 1.898, 9.764], [3.37, 6.848, 8.122], [-0.522, 8.876, 15.252], [6.244, 9.213, 12.477], [6.76, 0.702, 16.649], [0.139, 6.514, 23.849], [0.131, 2.512, 22.281], [0.139, 5.037, 22.465], [3.637, 1.26, 23.862], [0.182, 3.485, 18.51], [1.748, 10.097, 18.733], [1.889, 5.363, 24.281], [0.08, 2.226, 20.096], [8.722, 8.564, 17.368], [4.703, 6.681, 13.496], [5.386, 3.923, 22.755], [5.389, 0.112, 24.288], [0.135, 1.257, 23.861], [7.135, 10.29, 22.467], [5.324, 1.207, 19.805], [7.506, 10.137, 15.642], [0.054, 6.124, 18.679], [8.946, 3.622, 20.536], [5.549, 4.873, 18.642], [3.686, 2.545, 20.204], [7.137, 6.513, 23.852], [3.634, 7.76, 22.274], [0.137, 10.292, 22.46], [8.796, 4.994, 18.814], [1.886, 2.554, 24.236], [7.132, 2.513, 22.276], [3.739, 7.203, 16.846], [8.929, 9.987, 18.816], [5.39, 7.803, 24.229], [7.136, 1.261, 23.86], [3.638, 10.288, 22.472], [1.887, 3.921, 22.76], [4.544, 3.986, 14.33], [0.327, 8.706, 18.595], [1.802, 3.627, 20.637], [1.139, 3.137, 11.474], [5.387, 9.175, 22.757], [8.886, 9.178, 22.746], [3.984, 9.076, 16.495], [1.717, 4.858, 18.802], [0.078, 0.747, 18.656], [3.638, 6.508, 23.856], [1.881, 7.806, 24.226], [8.879, 2.557, 24.238], [7.133, 7.763, 22.267], [0.126, 7.487, 20.181], [7.06, 4.519, 14.517], [8.888, 5.368, 24.279], [3.636, 5.037, 22.466], [3.75, 9.286, 18.789], [8.887, 7.808, 24.216], [3.618, 7.772, 20.224], [3.634, 2.509, 22.276], [1.886, 9.174, 22.752], [5.213, 4.69, 16.745], [8.821, 6.424, 20.4], [2.104, 6.452, 20.031], [5.282, 8.985, 20.724], [7.071, 7.516, 20.133], [8.888, 0.113, 24.277], [5.387, 5.361, 24.28], [9.025, 8.901, 20.57], [9.131, 5.084, 16.854], [7.177, 2.252, 20.076], [1.882, 0.111, 24.28], [7.14, 6.187, 18.575], [7.136, 5.04, 22.464], [0.139, 7.762, 22.263], [5.384, 2.554, 24.23], [8.885, 3.925, 22.76], [5.466, 3.671, 20.606], [5.129, 6.494, 19.942], [5.763, 2.365, 12.357], [5.841, 3.646, 15.463], [2.178, 10.01, 16.712], [1.662, 5.238, 16.858], [7.883, 6.248, 12.726], [1.599, 6.817, 14.319], [0.125, 3.543, 15.991], [5.661, 4.877, 12.778], [0.025, 6.788, 16.348], [8.15, 5.863, 14.486], [9.877, 5.474, 14.551], [4.935, 8.411, 13.249], [7.27, 2.351, 11.419], [0.921, 5.276, 13.641], [6.968, 9.2, 19.082], [1.918, 7.606, 12.18], [5.402, 10.041, 19.152], [7.155, 3.614, 18.621], [7.673, 0.974, 17.994], [1.605, 4.019, 14.574], [8.684, 9.864, 12.309], [3.374, 5.573, 15.291], [-0.045, 1.549, 15.479], [0.913, 10.408, 14.864], [2.225, 1.232, 19.832], [3.597, 3.951, 18.771], [10.111, 5.077, 11.946], [4.273, 9.26, 14.612], [1.856, 8.982, 20.621], [8.788, 1.102, 20.345]]}, "notes_on_the_results": {"known_limit": "Where our DFT code holds a lanthanide's 4f shell in the core, it uses pslibrary's PAW files with an added f projector. That projector was set by agreement with VASP, so a repeat in VASP isn't wholly independent. "}, "run_times": ["melt and quench of 2 cells with the learned potential PET-MAD, 64 runs (174 atoms): 2,247 to 5,195 s each on 4 vCPUs (AMD EPYC, Intel Xeon).", "r²SCAN relaxation in our DFT code, 128 runs (174 atoms): 154 to 872 s each on 16 vCPUs (AMD EPYC, Intel Xeon).", "HSE06 single point in our DFT code, 4 runs (174 atoms): 819 to 1,365 s each on 16 vCPUs (AMD EPYC, Intel Xeon)."]}